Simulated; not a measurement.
{"formula": "Ce2PuZrN4", "space_group": "P2/m", "property": "magnetic ground state among collinear orders", "method": {"name": "r²SCAN", "program": "dft", "known_error": "On compounds of Ce, Yb and the actinides in our tests, it told rightly whether a magnet has a net moment or is an antiferromagnet in 29 of 41, and gave moments to 30 of 43 that have no magnetic order."}, "notes": ["The moments are spins alone, and a site's is that within a sphere whose radius is about 0.4 of its atom's shortest bond.", "A label such as Ce1 counts that element's sites, in the structure's order.", "The values with spin–orbit coupling rest on a further run, with no atom moved and the spins started along c. All the others leave it out. A small change in Ce's spin doesn't show that the coupling matters little.", "r²SCAN leaves the 4f electron of trivalent Ce at the Fermi level, which can make an insulator a metal. A partly filled 4f shell has several states in r²SCAN, and a calculation can end in one that is up to 0.1 eV per atom above the lowest.", "A partly filled 5f shell has several states in r²SCAN, and a calculation can end in one that is up to 0.1 eV per atom above the lowest, with another gap and another ranking of the magnetic orders. In our tests, r²SCAN's volumes for metals with moments on plutonium ran from 6% too small to 10% too large.", "The moments on plutonium are the spins alone, without the orbital moment, which opposes the spin and is usually as large or larger. The real moments on plutonium, and their order, may be quite different, and in many such metals they vanish. With five 5f electrons plutonium's real moment is about 1 μB at most, and with six it is zero, so a larger spin here doesn't mean a larger real moment.", "The fillings of the 5f orbitals in these states weren't compared, so some of the difference between them may not be a coupling of the spins.", "DFT can miss strong correlation in the 5f bands of plutonium, so the real states at the Fermi level may be quite different.", "r²SCAN can give a metal moments that are too large, or that the real one lacks, and can choose the wrong order.", "The moment on Ce is the spin alone, without the orbital moment, which opposes the spin and is usually larger."], "caution": "Some of these results are doubtful; see the notes after them.", "structure": {"cell": {"a": 6.019, "b": 3.432, "c": 6.034, "beta": 108.76}, "sites": [["Ce", "1a", 0, 0, 0], ["Ce", "1e", 0.5, 0.5, 0], ["Pu", "1f", 0, 0.5, 0.5], ["Zr", "1g", 0.5, 0, 0.5], ["N", "2m", 0.2641, 0, 0.7312], ["N", "2n", 0.2747, 0.5, 0.2771]], "relaxed_in": "r²SCAN", "starting_structure": "a calculated one from the Alexandria database"}, "values": {"magnetic_order": "antiferromagnetic", "kind_of_order_is_decided_in_this_method": true, "net_moment_μB_per_formula_unit": 0.0, "site_moments_μB": {"Ce1": [0.65, -0.65], "Ce2": [0.37, -0.37], "Pu": [4.13, -4.13], "N1": [0.1, -0.1], "N2": [0.05, -0.05, 0.02, -0.02]}, "with_spin_orbit": {"sizes_of_spin_moments_μB": {"Ce": {"from": 0.35, "to": 0.63}, "Pu": 3.9}}, "without_it_on_the_same_k_points": {"sizes_of_spin_moments_μB": {"Ce": {"from": 0.37, "to": 0.65}, "Pu": 4.13}}, "list_of_orders": [{"order": "the ground state's order (spins opposed in none of the Pu–Pu pairs at 3.43 Å, all at 5.98 Å, all at 6.06 Å and half of the Ce1–Ce2 pairs at 3.45 Å)", "energy_meV_per_magnetic_atom": -32}, {"order": "spins opposed in none of the Pu–Pu pairs at 3.43 Å, all at 5.98 Å, none at 6.06 Å and half of the Ce1–Ce2 pairs at 3.45 Å", "energy_meV_per_magnetic_atom": -14.3}, {"order": "spins opposed in none of the Pu–Pu pairs at 3.43 Å, all at 5.98 Å and none at 6.06 Å (0.4 μB on only half of the Ce)", "energy_meV_per_magnetic_atom": -6.9}, {"order": "parallel spins (0.3 μB on Ce)", "energy_meV_per_magnetic_atom": 0}, {"order": "spins opposed in all of the Pu–Pu pairs at 3.43 Å, none at 5.98 Å, none at 6.06 Å and half of the Ce1–Ce2 pairs at 3.45 Å (0.2 to 0.5 μB on Ce)", "energy_meV_per_magnetic_atom": 10.6}]}, "ground_state": {"method": "r²SCAN", "program": "dft", "energy_above_hull_meV_per_atom": 29}, "notes_on_the_results": {"notes": ["By their coarse meshes of k-points, the list's energies can be several meV off.", "Pu spins are parallel out to 3.43 Å, and opposed in all of the Pu–Pu pairs at 6.02 Å and in all at 6.03 Å. Ce spins are parallel out to 3.43 Å, and opposed in all of the Ce1–Ce1 pairs at 6.02 Å and in all at 6.03 Å. That leaves out the Ce atoms with smaller moments. The spins form (1 0 −1) layers 2.4 Å apart, two up and two down.", "This is the lowest state found from 14 collinear starts. The list's distances and energies, per magnetic atom, are from rougher runs with fewer k-points, on the structure relaxed from parallel spins. With the two compared states relaxed and with the full k-points, this state lies 46 meV per magnetic atom below parallel spins. The list leaves out further states, from −5.9 up. The atoms that count as magnetic here are half of the Ce and all of the Pu.", "In its magnetic order, a distortion shifts atoms by up to 0.01 Å, which is averaged out in the structure that is given."]}}